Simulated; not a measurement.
{"formula": "Sc8IrGa3", "space_group": "P6_3mc", "property": "optical response and colour of a metal", "method": {"name": "r²SCAN", "program": "dft", "known_error": "In our tests on 21 metals, its reflectance near 633 nm missed the measured one by 4 percentage points in the median, but by 19 to 28 in copper, TiN and AuAl₂, and in an earlier test by 38 in VN."}, "notes": ["The spectrum is that of independent particles, without local fields or spin–orbit coupling. The free electrons' damping isn't calculated, but taken as 0.1 eV. The transitions between bands are smeared by 0.1 eV, and their lifetimes, which would smooth peaks and dips, are left out.", "A reflectance is a flat surface's at normal incidence, and the colour is that of its mirror reflection in daylight. They and ε are means over polarisations. The film is free-standing and has that mean ε, and the sunlight is AM1.5G. The sphere is far smaller than the wavelength, and a value for a range is a mean over photon energy."], "caution": "Some of these results are doubtful; see the notes after them.", "structure": {"cell": {"a": 9.42, "c": 6.402}, "sites": [["Sc", "2a", 0, 0, 0], ["Sc", "2b", "1/3", "2/3", 0.1214], ["Sc", "6c", 0.1708, 0.8292, 0.7727], ["Sc", "6c", 0.4714, 0.5286, 0.4831], ["Ir", "2b", "1/3", "2/3", 0.7152], ["Ga", "6c", 0.1642, 0.8358, 0.2366]], "relaxed_in": "r²SCAN", "starting_structure": "a guess, made by putting other elements into another crystal's structure, and relaxing or resizing it with learned potentials"}, "values": {"unscreened_plasma_energy_of_free_electrons_eV": null, "polarisation_of_plasmon_and_onset": "none, as they are those of the mean ε", "lowest_plasmon_eV": null, "interband_onset_eV": null, "reflectance_percent": {"450 nm": 46, "550 nm": 53, "633 nm": 52, "650 nm": 52}, "permittivity_at_633_nm": {"ε1": 1.7, "ε2": 20}, "interband_ε2": {"0.5 eV": 52, "0.75 eV": 38, "1 eV": 29, "1.25 eV": 33, "1.5 eV": 31, "2 eV": 20, "3 eV": 13, "5 eV": 7.2}, "colour_CIELAB": {"L*": 77, "a*": -2, "b*": 6, "C*": 6}, "sunlight_absorbed_by_an_opaque_piece_percent": 46, "daylight_through_a_10_nm_film_percent": 25, "width_of_hyperbolic_range_eV": 0.0, "absorption_of_a_small_sphere_in_water_um2_per_um3": {"400 to 700 nm": 16, "700 to 1350 nm": 4.3}, "mean_interband_ε2_from_800_to_2500_nm": 36}, "ground_state": {"method": "r²SCAN", "program": "dft", "energy_above_hull_meV_per_atom": 0, "magnetic_order": "none"}, "notes_on_the_results": {"notes": ["In this method it is a semimetal, whose few free carriers depend on how the Fermi level is smeared. Their plasma energy comes out about 0.6 eV (0.7 across c and 0.5 along c), which is too rough to count as a value, and the plasmon gets none either.", "Up to 8 eV, the mean ε₂ of the transitions between bands has a local peak of 54 at 0.6 eV. It is already over 1 at 0.3 eV, the lowest energy that is looked at, so no onset is given.", "At 633 nm, depending on the polarisation, it reflects 54% across c and 48% along c, a contrast of 7 points by the unrounded values.", "The absorption of a small sphere of it in water has no strong, clear peak between 0.5 and 5 eV, but rises to 68 μm² per μm³ by 5 eV. The sphere's plasmon needs ε₁ near −3.5 and a small ε₂.", "From 1.48 eV to 1.85 eV, ε₁ is negative for one polarisation and positive for another, and that is the widest of several such stretches. But to count as hyperbolic it has to be larger in size than ε₂ in both, and no such range is 0.05 eV wide. Within that stretch it comes nearest at 1.57 eV, where ε is 5.9 + 27i across c and −7.8 + 32i along c.", "The remaining notes are on the crystal's structure and ground state.", "The ground state's bands, in r²SCAN, touch or overlap only slightly, and that functional can close a real gap.", "Spin–orbit coupling takes the ground state's density of states at the Fermi level from 0.12 to 0.18 per eV per atom."]}, "run_times": {"this_property": ["r²SCAN single point with independent-particle optics (24 atoms, 175 k-points, 376 bands, k·p interpolation between the k-points): 96 s on 16 vCPUs (AMD EPYC)."]}}